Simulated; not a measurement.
{"formula": "MgSn2O3", "space_group": "Pnma", "property": "point defect", "of": {"defect": "Sn on Mg's site"}, "method": {"name": "HSE06 supercell at one k-point, with the atoms held where r²SCAN left them after a search in PBEsol, and corrected for its size", "program": "VASP 6.6.1, with our DFT code for the band gap and the permittivities, and pydefect 0.10.1 for the correction"}, "notes": ["Charges from +2 to −4 were calculated, in a supercell of 96 atoms whose images lie 9.6 Å apart. There, at one mean-value k-point, away from Γ, VASP relaxed 28 defect structures with PBEsol, and then, with r²SCAN, the best at each charge that the defect held. A relaxation stops, often at its first step in the second functional, once it is predicted to gain under 4 meV more in the first or 8 meV in the second, and that gain is counted. One that runs out of steps may have up to 50 meV left. The size correction (after Kumagai and Oba) uses a static permittivity of 12 to 20 by axis.", "VASP then ran HSE06 on seven of the defect's structures and on the perfect cell, with the atoms held. Those are the states that were stable in r²SCAN or might become so, and the hybrid hasn't tested any other charge. The valence-band top is the perfect cell's highest level, moved by r²SCAN's step from its k-point to the true top, and the gap of 1.6 eV is HSE06's by our DFT code. These values leave out spin–orbit coupling, which hardly changes the ground state's gap.", "Only the nearest neighbours are listed, so longer bonds may be left out.", "The remaining notes are on the crystal's structure and ground state.", "The gap in r²SCAN is typically 20 to 30% too narrow, by our tests."], "values": {"host_band_gap_eV": 1.62, "stable_charges": [2, 0], "transition_levels": [{"charges": "+2/0", "above_valence_band_eV": 0.6, "below_conduction_band_eV": 1.02}]}, "structure": {"cell": {"a": 6.298, "b": 3.62, "c": 16.485}, "sites": [["Mg", "4c", 0.2205, 0.25, 0.1681], ["Sn", "4c", 0.2677, 0.25, 0.5037], ["Sn", "4c", 0.3571, 0.25, 0.8326], ["O", "4c", 0.0409, 0.25, 0.2675], ["O", "4c", 0.088, 0.25, 0.0513], ["O", "4c", 0.1771, 0.25, 0.6346]], "relaxed_in": "r²SCAN", "starting_structure": "a calculated one from the Open Quantum Materials Database"}, "ground_state": {"method": "r²SCAN", "program": "our DFT code", "energy_above_hull_meV_per_atom": 101, "magnetic_order": "none"}, "notes_on_the_results": {"notes": ["As the Fermi level rises through the gap, the defect's charge goes from +2 to 0. (+2/0) lies 0.60 eV above the valence-band top and 1.02 eV below the conduction-band bottom. It takes more than one electron at once (negative U), and there the charge +1 lies 0.46 eV higher. No negative state was found to be stable in the gap (though the crossing (0/−2) lies only 0.02 eV inside the conduction band).", "Counting from the valence-band top, the study from r²SCAN's energies, in the same gap, has (+2/0) at 0.58 eV; (0/−2) at 1.57 eV.", "At a charge of +2, it has 5 O at 1.97 to 2.12 Å, where Mg had 5 O at 1.99 to 2.28 Å. At a charge of 0, it has 4 O at 2.19 to 2.27 Å, where Mg had 5 O at 1.99 to 2.28 Å (of which 1 O is now 3.26 Å away), and lies 0.9 Å off the site."], "on_the_method": {"known_error": "This sort of defect wasn't checked systematically, but donors' levels deeper than 0.1 eV were 0.3 eV from measured ones on average, and anion vacancies' 0.5 eV."}}, "run_times": {"this_property": ["Our DFT code, r²SCAN single point (24 atoms, 30 k-points): 14 s on 4 vCPUs (AMD EPYC).", "Our DFT code, HSE06 single point with band energies (24 atoms, 64 k-points, bands at 1 k-point): 2.7 min on 32 vCPUs (AMD EPYC).", "Our DFT code, r²SCAN single point with band energies (24 atoms, 64 k-points, bands at 4 k-points): 30 s on 4 vCPUs (AMD EPYC).", "Our DFT code, r²SCAN DFPT Γ-point phonons, permittivity and Born charges with their ground state (24 atoms, 48 k-points, 231-point k-mesh for the density and further k-points of its own for the field's response): 4.8 min on 16 vCPUs (AMD EPYC).", "pydefect, finite-size charge corrections, 41 runs: 2 to 9 s each on 4 vCPUs, summing to 2.1 min.", "Its runs, timed or not, include those on the perfect crystal, and the semilocal search for the defect's structures."]}}